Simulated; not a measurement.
{"formula": "C15H18N2O2S", "space_group": "P-1", "property": "point defect", "of": {"defect": "O vacancy", "site": ["O", "2i", 0.3694, 0.4019, 0.7136]}, "method": {"name": "DD-RSH-CAM supercell at one k-point, with the atoms held where r²SCAN+rVV10 left them after a search in PBEsol, and corrected for its size", "program": "VASP 6.6.1, with our DFT code for the band gap and the permittivities, and pydefect 0.10.1 for the correction", "known_error": "Seven anion vacancies' levels were 0.2 eV from measured ones on average."}, "notes": ["The exact exchange is cut off at 6.8 Å, the radius of a sphere of the supercell's volume, but the nearest images lie only 8.7 Å apart. A bond's or an ion's electrons spread over an Å or two, so they partly exchange with their own copies, which lowers the valence band, and can put a level in DD-RSH-CAM too high in the gap by perhaps 0.2 eV.", "The remaining notes are on the crystal's structure and ground state.", "In a crystal of molecules, the gap in r²SCAN+rVV10 was typically 35 to 45% narrower than by G₀W₀ in our tests."], "caution": "Some of these results are doubtful; see the notes after them.", "structure": {"cell": {"a": 7.909, "b": 7.891, "c": 11.789, "alpha": 86.65, "beta": 80.67, "gamma": 66.58}, "sites": [["C", "2i", 0.0457, 0.2266, 0.0033], ["C", "2i", 0.0592, 0.3771, 0.8206], ["C", "2i", 0.1328, 0.5776, 0.1768], ["C", "2i", 0.1504, 0.2792, 0.912], ["C", "2i", 0.1424, 0.7343, 0.9929], ["C", "2i", 0.1719, 0.9429, 0.3199], ["C", "2i", 0.2175, 0.1887, 0.5674], ["C", "2i", 0.2242, 0.9666, 0.4317], ["C", "2i", 0.2282, 0.6365, 0.084], ["C", "2i", 0.2451, 0.4647, 0.2663], ["C", "2i", 0.2509, 0.7889, 0.8921], ["C", "2i", 0.3229, 0.0396, 0.6331], ["C", "2i", 0.3234, 0.8221, 0.4966], ["C", "2i", 0.3517, 0.2295, 0.9217], ["C", "2i", 0.3714, 0.861, 0.5982], ["H", "2i", 0.0208, -0.0074, 0.3245], ["H", "2i", 0.1147, 0.152, 0.0742], ["H", "2i", 0.0883, 0.2473, 0.4234], ["H", "2i", 0.1723, 0.4987, 0.354], ["H", "2i", 0.1607, 0.907, 0.8477], ["H", "2i", 0.2368, 0.7983, 0.2948], ["H", "2i", 0.2174, 0.0242, 0.2531], ["H", "2i", 0.2797, 0.3178, 0.2527], ["H", "2i", 0.3172, 0.6748, 0.8302], ["H", "2i", 0.3642, 0.0694, 0.71], ["H", "2i", 0.3662, 0.682, 0.4672], ["H", "2i", 0.3754, 0.603, 0.0832], ["H", "2i", 0.3752, 0.4849, 0.2582], ["H", "2i", 0.3602, 0.8228, 0.9184], ["H", "2i", 0.3804, 0.1602, 1.0034], ["H", "2i", 0.3829, 0.3522, 0.9188], ["H", "2i", 0.4485, 0.1394, 0.8523], ["H", "2i", 0.4498, 0.7474, 0.6496], ["O", "2i", 0.0696, 0.653, 0.6915], ["O", "2i", 0.3694, 0.4019, 0.7136], ["N", "2i", 0.1531, 0.3699, 0.5864], ["N", "2i", 0.1719, 0.1418, 0.4698], ["S", "2i", 0.1762, 0.4552, 0.6992]], "relaxed_in": "r²SCAN+rVV10", "starting_structure": "a measured one from the Crystallography Open Database"}, "values": {"stable_charges": null, "transition_levels": null}, "ground_state": {"method": "r²SCAN+rVV10", "program": "our DFT code", "energy_above_hull_meV_per_atom": 171, "magnetic_order": "none"}, "notes_on_the_results": {"notes": ["Charges from +2 to −2 were calculated, in a supercell of 152 atoms whose images lie 8.7 Å apart. There, at one mean-value k-point, away from Γ, VASP relaxed nine defect structures with PBEsol, and then, with r²SCAN+rVV10, the best at each charge that the defect held. A relaxation stops, often at its first step in the second functional, once it is predicted to gain under 4 meV more in the first or 8 meV in the second, and that gain is counted. One that runs out of steps may have up to 50 meV left. The size correction (after Kumagai and Oba) uses a static permittivity of 3.2 to 3.7 by axis. Of two sites it is on the one that is lowest at a charge of 0, by 0.15 eV in PBEsol. Its other charges were started only there, and on another site its levels may differ.", "VASP then ran DD-RSH-CAM on three of the defect's structures and on the perfect cell, with the atoms held. Those are the states that were stable in r²SCAN or might become so, and the hybrid hasn't tested any other charge. The valence-band top is the perfect cell's highest level, moved by r²SCAN's step from its k-point to the true top, and the gap of 5.7 eV is DD-RSH-CAM's by our DFT code. DD-RSH-CAM's share of exact exchange falls from 100% at short range to 35% at long range, which is the inverse of the crystal's electronic permittivity, and is half way between at 0.4 Å.", "Its levels in DD-RSH-CAM aren't settled, since the exact exchange reaches too far for a supercell of this shape.", "Counting from the valence-band top, the study from r²SCAN+rVV10's energies, in HSE06's gap of 3.9 eV, has (+1/0) at 0.34 eV. That puts (+1/0) 3.60 eV below HSE06's conduction-band bottom.", "These further numbers aren't settled. By DD-RSH-CAM's own states, at +2, +1 and 0, (+1/0) lies 1.26 eV above the valence-band top."]}, "run_times": {"this_property": ["Our DFT code, r²SCAN DFPT permittivity and Born charges with their ground state (76 atoms, 18 k-points, further k-points of its own for the field's response): 30 s on 16 vCPUs (AMD EPYC).", "Our DFT code, RPA@r²SCAN dielectric matrix at one q-point with its ground state (76 atoms, 1 k-point, 2,779 empty bands, 100 eV screening cutoff): 4.4 min on 16 vCPUs (Intel Xeon).", "Our DFT code, DD-RSH-CAM single point (76 atoms, 12 k-points): 3.2 min on 32 vCPUs (AMD EPYC).", "Our DFT code, DD-RSH-CAM's screened stand-in single point with band energies (76 atoms, 12 k-points, bands at 1 k-point): 6.5 min on 32 vCPUs (Intel Xeon).", "Our DFT code, r²SCAN single point, 2 runs (76 atoms): 17 s (18 k-points) and 33 s (75 k-points) on 16 vCPUs (Intel Xeon).", "Our DFT code, r²SCAN single point with band energies, 3 runs (76 atoms): from 13 s (18 k-points, bands at 45 k-points) to 30 s (18 k-points, bands at 96 k-points) on 16 vCPUs, summing to 67 s.", "Our DFT code, HSE06 single point with band energies (76 atoms, 12 k-points, bands at 1 k-point): 4.8 min on 32 vCPUs (Intel Xeon).", "Our DFT code, r²SCAN DFPT Γ-point phonons, permittivity and Born charges with their ground state (76 atoms, 18 k-points, further k-points of its own for the field's response): 4.6 min on 16 vCPUs (AMD EPYC).", "pydefect, finite-size charge corrections, 11 runs: 2 to 5 s each on 4 vCPUs, summing to 31 s.", "Its runs, timed or not, include those on the perfect crystal, and the semilocal search for the defect's structures."]}}